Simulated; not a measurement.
{"formula": "TiPdP", "space_group": "P-62m", "property": "plasma frequency and Fermi velocity", "method": {"name": "r²SCAN", "program": "The DFT code and BoltzTraP2 26.3.1", "known_error": "In our tests on 28 metals, its plasma frequencies missed the measured ones by 13% in the median and were mostly too high, most of all in the magnets Fe and FeSn, at 1.7 and 2.6 times the measured."}, "notes": ["BoltzTraP2 interpolated the bands from 160 irreducible k-points. The sums over the Fermi surface are at 300 K, without spin–orbit coupling. The plasma frequency is Drude's, unscreened. All electrons are taken to have one mean free path λ, which isn't calculated. Correlations that make electrons heavier are left out.", "These are the figures of the magnetic order that is given, and can change much with that order."], "caution": "The crystal's structure or ground state is in some doubt; see the notes after the results.", "structure": {"cell": {"a": 6.334, "c": 3.73}, "sites": [["Ti", "3f", 0.4028, 0, 0], ["Pd", "3g", 0.7357, 0, 0.5], ["P", "1a", 0, 0, 0], ["P", "2d", "1/3", "2/3", 0.5]], "relaxed_in": "r²SCAN", "starting_structure": "a calculated one from the Alexandria database"}, "values": {"plasma_frequency_eV": 2.36, "rms_fermi_velocity_1e5_m_per_s": 2.63, "resistivity_times_mean_free_path_1e-16_ohm_m2": 24.1, "lowest_plasma_frequency_eV": 1.92, "highest_plasma_frequency_eV": 3.06, "resistivity_times_mean_free_path_along_best_axis_1e-16_ohm_m2": 14.3, "resistivity_times_mean_free_path_along_worst_axis_1e-16_ohm_m2": 36.6, "spin_polarisation_of_current_percent": 19}, "ground_state": {"method": "r²SCAN", "program": "dft", "energy_above_hull_meV_per_atom": 18, "magnetic_order": "ferromagnetic", "kind_of_order_is_decided_in_this_method": false}, "notes_on_the_results": {"notes": ["The plasma frequency is 1.92 eV in the ab plane and 3.06 along c, with a root mean square of 2.36.", "The resistivity times λ is 36.6 × 10⁻¹⁶ Ω m² in the ab plane and 14.3 along c, with a harmonic mean of 24.1.", "The mean plasma frequency is 1.82 eV for the majority spin and 1.51 eV for the minority spin, which add in squares. In these sums the two spins have 0.29 and 0.16 states per eV and atom, with root-mean-square velocities of 2.52 and 2.81 × 10⁵ m/s. With one relaxation time, the current's spin polarisation is 19%, in favour of the majority spin.", "The remaining notes are on the crystal's structure and ground state.", "Another structure of this formula, one built by analogy with a form of TiNiP, in space group Pnma, lies 6 meV per atom below the crystal.", "The magnetic order is undecided, since the lowest states are too close to rank with confidence. DFT often gives a metal weak moments that the real one lacks, so this one's may not be real."]}, "run_times": {"this_property": ["r²SCAN single point with band energies, 3 runs (9 atoms, 896 k-points, spin-polarised): from 15 s (bands at 70 k-points) to 32 s (bands at 320 k-points) on 16 vCPUs (AMD EPYC), summing to 67 s.", "BoltzTraP2, band interpolation and Boltzmann transport, 2 runs (9 atoms, 12 bands): 4 s (70 irreducible k-points) and 5 s (160 irreducible k-points) on 4 vCPUs (AMD EPYC).", "Together these used 18 vCPU-minutes."]}}